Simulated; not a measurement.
{"formula": "MgZn7O8", "space_group": "Cm", "property": "point defect", "of": {"defect": "Mg on Zn's site", "site": ["Zn", "2a", 0.5832, 0, 0.6656]}, "method": {"name": "HSE06 supercell at one k-point, with the atoms held where r²SCAN left them after a search in PBEsol, and corrected for its size", "program": "VASP 6.6.1, with our DFT code for the band gap and the permittivities, and pydefect 0.10.1 for the correction", "known_error": "This sort of defect wasn't checked systematically, but donors' levels deeper than 0.1 eV were 0.3 eV from measured ones on average, and anion vacancies' 0.5 eV."}, "notes": ["VASP then ran HSE06 on one of the defect's structures and on the perfect cell, with the atoms held. Those are the states that were stable in r²SCAN or might become so, and the hybrid hasn't tested any other charge. The valence-band top is the perfect cell's highest level, moved by r²SCAN's step from its k-point to the true top, and the gap of 2.8 eV is HSE06's by our DFT code.", "An electron that might trap itself beside it wasn't sought. Only the nearest neighbours are listed, so longer bonds may be left out.", "The remaining notes are on the crystal's structure and ground state.", "The gap of an oxide of Zn, Cd, In or tetravalent Sn in r²SCAN is often half the real one."], "caution": "Some of these results are doubtful; see the notes after them.", "values": {"host_band_gap_eV": 2.82, "stable_charges": [0], "transition_levels": []}, "structure": {"cell": {"a": 10.398, "b": 6.478, "c": 7.649, "beta": 132.82}, "sites": [["Mg", "2a", 0, 0, 0], ["Zn", "2a", 0.0854, 0, 0.6678], ["Zn", "2a", 0.5023, 0, 0.0019], ["Zn", "2a", 0.5832, 0, 0.6656], ["Zn", "4b", 0.2499, 0.2514, 0.4994], ["Zn", "4b", 0.3349, 0.2482, 0.167], ["O", "2a", 0.1894, 0, 0.9999], ["O", "2a", 0.2754, 0, 0.6672], ["O", "2a", 0.6926, 0, 0.0006], ["O", "2a", 0.775, 0, 0.6682], ["O", "4b", 0.0245, 0.2493, 0.166], ["O", "4b", 0.441, 0.2505, 0.5001]], "relaxed_in": "r²SCAN", "starting_structure": "an ordered model of a disordered alloy, made by putting other elements into a structure from the Materials Project or the Crystallography Open Database and relaxing it with the learned potential PET-OMat"}, "ground_state": {"method": "r²SCAN", "program": "our DFT code", "energy_above_hull_meV_per_atom": 12, "magnetic_order": "none"}, "notes_on_the_results": {"notes": ["Charges from +2 to −2 were calculated, in a supercell of 64 atoms whose images lie 10.0 Å apart. There, at one mean-value k-point, away from Γ, VASP relaxed 17 defect structures with PBEsol, and then, with r²SCAN, the best at each charge that the defect held. A relaxation stops, often at its first step in the second functional, once it is predicted to gain under 4 meV more in the first or 8 meV in the second, and that gain is counted. One that runs out of steps may have up to 50 meV left. The size correction (after Kumagai and Oba) uses a static permittivity of 8.2 to 9.1 by axis. Of three sites it is on the one that is lowest at a charge of 0, by 0.00 and 0.01 eV in PBEsol. Its other charges were started only there, and on another site its levels may differ. Of the five sites that Zn has, only three were calculated.", "The defect is neutral at every Fermi level, with no level found in the gap. No positive state was found to be stable in the gap. No negative state was found to be stable in the gap.", "Counting from the valence-band top, the study from r²SCAN's energies, in the same gap, has no level in the gap.", "At a charge of 0, it has 4 O at 1.97 Å, where Zn had 4 O at 1.97 Å.", "HSE06 often makes so wide a gap too narrow, by a few tenths of an eV or, in the widest, by over 2 eV, so levels may lie further from one edge or both than is given, and one just inside the true gap may be missed."]}, "run_times": {"this_property": ["Our DFT code, r²SCAN single point (16 atoms, 45 k-points): 9 s on 4 vCPUs (AMD EPYC 9R45).", "Our DFT code, HSE06 single point (16 atoms, 45 k-points): 49 s on 16 vCPUs (Intel Xeon 6975P-C).", "Our DFT code, r²SCAN single point with band energies (16 atoms, 100 k-points, bands at 4 k-points): 26 s on 4 vCPUs (Intel Xeon 6975P-C).", "Our DFT code, r²SCAN DFPT Γ-point phonons, permittivity and Born charges with their ground state (16 atoms, 96 k-points, 336-point k-mesh for the density and further k-points of its own for the field's response): 19 min on 4 vCPUs (Intel Xeon Platinum 8488C).", "pydefect, finite-size charge corrections, 14 runs: 2 to 3 s each on 4 vCPUs, summing to 34 s.", "Its runs, timed or not, include those on the perfect crystal, and the semilocal search for the defect's structures."]}}